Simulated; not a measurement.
{"series": "The residual resistivity of Al3Sc (L12) with Sb on sites of Al", "what_changes": "their number", "about": "These values are gathered from the members' own records, and the series may have further members that aren't given here. A pair of members is compared in the methods that have both. The methods disagree on it if two put it in opposite orders, each by more than any stated margin, and it's otherwise too close to tell if one is within that margin. Signs are counted likewise. A percentage is null where the mean size is within the margin. Agreement between methods doesn't show that they're right.", "quantities": [{"quantity": "the residual resistivity, in µΩ·cm", "methods_and_checks": ["The Kubo–Greenwood formula on plane-wave DFT in VASP, with our own extrapolation from an added scattering rate η to none, in three random supercells of about 200 sites, with their atoms at rest after relaxations by a learned potential and then PBEsol. The cells' scatter leaves a value unsure by several per cent or more, in all the methods alike, so close members' order is unsure. We didn't calculate whether a crystal would hold so much disorder. We compared about 680 of our results with about 3 defects for each 100 sites, in PBEsol, with the dilute limit by another method and program, which they needn't match exactly. In hosts with ample carriers, about 530 defects with no spin gave a median of 0.99 times that limit, with four fifths between 0.78 and 1.22 times, and all between 0.3 and 2.5. Another 70 weak scatterers, whose limit is under 5 µΩ·cm, gave 0.8 to 2.3 times, and 34 that were run with spin 0.2 to 1.9. In semimetals and other hosts with few carriers, 46 gave 0.1 to 3.3 times. That leaves out the cases that we call unresolved and ten whose guests lay in another place, and no larger amount was compared. The functionals share these errors, so their spread is no bound on them. This method narrowly passed its lab check on crystals. r²SCAN (or PBEsol, for three with moments) was off by a factor of 1.32 on average, where our limit for passing is 1.35, against the measured residual resistivities of 21 crystals with 2 to 26% of vacancies or solutes. It gave 0.6 to 1.3 times the measured value, but 3.5 times for one nitride whose perfect crystal is unstable. It put in the right order all ten pairs that differ only in amount, and whose measured values differ by over 20%. None had interstitials or exchanged atoms, and none was of NiAl, TiN, Ru, Mo, Rh or Ir."], "members": [{"member": "2.9 for each 100 of all its sites, which is 4% of its Al sites", "note": "In r²SCAN, PBEsol and LDA a higher range of η moves the value by over 20%.", "r²SCAN": 8.4, "PBEsol": 9.0, "LDA": 9.1}, {"member": "12.0 for each 100 of all its sites, which is 16% of its Al sites", "r²SCAN": 38.4, "PBEsol": 36.5, "LDA": 36.5}], "agreement": {"margin": 2.0, "all methods": {"on_each_member's_sign": {"agree": 2, "disagree": 0}, "on_each_pair's_order": {"agree": 1, "disagree": 0}}, "PBEsol against r²SCAN": {"on_each_member's_sign": {"agree": 2, "disagree": 0}, "on_each_pair's_order": {"agree": 1, "disagree": 0}, "mean_difference": -0.65, "mean_absolute_difference_as_percent_of_the_mean_size": 5.3, "mean_absolute_difference_in_changes_between_members_as_percent_of_their_mean_size": 8.3}, "LDA against r²SCAN": {"on_each_member's_sign": {"agree": 2, "disagree": 0}, "on_each_pair's_order": {"agree": 1, "disagree": 0}, "mean_difference": -0.6, "mean_absolute_difference_as_percent_of_the_mean_size": 5.6, "mean_absolute_difference_in_changes_between_members_as_percent_of_their_mean_size": 8.7}}}]}